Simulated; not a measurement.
{"formula": "LiBaPuO5", "space_group": "C2/c", "property": "Bader charges", "method": {"name": "r²SCAN+U (U = 1 eV on Pu), with Bader's analysis of the density", "program": "our DFT code", "known_error": "In our tests on over 100 crystals, our DFT code's and VASP's mean charges of an element differed by 0.01 e in the median, and by about 0.3 e at most, in perchlorates, where our DFT code's match a calculation with all the electrons."}, "notes": ["Sites are numbered by element in the order of the structure's list, and are given only where an element's atoms differ by 0.05 e or more.", "A Bader charge is not an oxidation state: in a salt it's usually smaller, and in an alloy it also counts how the atoms share the space.", "Our own script averages the atoms' charges, and gives any maximum of the density on a bond between two like atoms of a non-metal or metalloid to those atoms.", "The values leave out spin–orbit coupling.", "The remaining notes are on the crystal's structure and ground state.", "With spin–orbit coupling a gap in r²SCAN+U is usually too narrow, so it needn't be nearer the real one than the gap without.", "r²SCAN+U can choose the wrong magnetic order, or give one to a crystal that really has none."], "caution": "The crystal's structure or ground state is in some doubt; see the notes after the results.", "structure": {"cell": {"a": 7.125, "b": 9.687, "c": 8.046, "beta": 113.52}, "sites": [["Li", "4e", 0, 0.3031, 0.25], ["Ba", "4e", 0, 0.6681, 0.25], ["Pu", "4a", 0, 0, 0], ["O", "4e", 0, 0.9346, 0.25], ["O", "8f", 0.0864, 0.1882, 0.0864], ["O", "8f", 0.2184, 0.4442, 0.4137]], "relaxed_in": "r²SCAN+U (U = 1 eV on Pu)", "starting_structure": "a calculated one from the Alexandria database"}, "values": {"mean_charges_e": {"Li": 0.91, "Ba": 1.64, "Pu": 2.76, "O": -1.06}, "charges_of_unlike_sites_e": {"O1": -1.08, "O2": -1.09, "O3": -1.03}, "mean_basin_volumes_Å3": {"Li": 3.5, "Ba": 25.6, "Pu": 13.0, "O": 17.0}}, "ground_state": {"method": "r²SCAN+U", "program": "our DFT code", "energy_above_hull_meV_per_atom": 46, "magnetic_order": "antiferromagnetic"}, "notes_on_the_results": {"notes": ["The remaining notes are on the crystal's structure and ground state.", "The ground state's moments on plutonium are the spins alone, without the orbital moments that spin–orbit coupling brings. The real moments on plutonium, and their order, may be quite different, or they may vanish."]}, "run_times": {"this_property": ["Our DFT code, r²SCAN+U single point with Bader charges (16 atoms, 180 k-points, spin-polarised): 70 s on 16 vCPUs (Intel Xeon)."]}}